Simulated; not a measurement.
{"material": "amorphous Sb₃₂Se₆₈", "family": "selector and phase-change alloys", "design": {"base": "Se", "second": "Sb", "second_percent": 32, "third": null, "third_percent": 0, "fourth": null, "fourth_percent": 0}, "nominal_atomic_percent": {"Sb": 32.0, "Se": 68.0}, "method": "One cell of this glass, which learned potentials quenched from the melt and DFT then relaxed. One cell's values scatter about the glass's. The melts were cooled under a load, which was chosen to bring six trial glasses near their measured densities. So fast a quench leaves more disorder than a real glass has, and the composition may really crystallise or unmix. VASP then calculated the cells in r²SCAN+rVV10 at one k-point, without spin. A cell counts as relaxed if no force is over 0.15 eV/Å. A learned potential proposes how the ions follow a strain or a field, and directions in which it slides are pinned. That can leave one cell's modulus a fifth too high. The moduli are Voigt's averages, an upper bound. Neighbours are counted within 0.4 Å of the sum of their covalent radii but not across four-membered rings, and their means are over the atoms. The mean bond length averages each kind of bond's median. The formation energy is from the elements' crystals and molecules, whose runs had their own cutoff and k-meshes, with no correction. The electrons' responses are plain r²SCAN's. The spectrum is of independent electrons on a finer mesh, with the empty bands raised by HSE06's shift. Tauc's line is fitted where α is 100,000 to 400,000 per cm. The index is at 1550 nm, from that spectrum alone. The index leaves out the defects' absorption, below the Tauc gap or under 0.25 eV in r²SCAN. A nearly gapless cell's index can be a fifth from the others'.", "check_against_measurements": {"summary": "Against measurements on chalcogenide films and glasses, this method's mean error, and its root-mean-square error in a change, were: density 3% low and 4% (32 cases, and 1 with no value); Young's modulus 14% low and 20% (32 cases); index 7% high and 11% (18 cases); dielectric constant κ 4% high and 24% (8 cases, and 2 with no value); Tauc gap 22% low and 29% (27 cases). Over amorphous materials of all sorts, they were 1% high and 2% for 50 bond lengths, and 1% high and 13% for 53 coordination numbers. Between like materials the Tauc gap did no better than predicting no change. There were too few cases to judge dielectric constant κ. No formation energy or thermal conductivity was compared.", "properties": {"density": {"bar": "met", "least_change_taken_as_resolved": "10%"}, "Young's modulus": {"bar": "missed, with an error in a change of 20%, against a bar of 13% and 44% for predicting no change", "least_change_taken_as_resolved": "22%"}, "refractive index": {"bar": "missed, with an error in a change of 11%, against a bar of 3.5% and 22% for predicting no change", "least_change_taken_as_resolved": "13%"}, "mean bond length": {"bar": "missed, with an error in a change of 2.7% among films, against a bar of 2% and 22% for predicting no change", "least_change_taken_as_resolved": "4%"}, "mean coordination number": {"bar": "missed, with an error in a change of 13% (15% among films), against a bar of 10% and 69% for predicting no change", "least_change_taken_as_resolved": "17%"}}, "failed": {"Tauc gap, between like materials": "an error in a change of 29%, against a bar of 9% and 24% for predicting no change"}}, "atoms_in_the_cell": {"Sb": 32, "Se": 68}, "density_g_per_cm3": 5.197, "youngs_modulus_gpa": 23.811, "mean_bond_length_angstrom": 2.628, "formation_energy_ev_per_atom": -0.135, "bulk_modulus_gpa": 17.266, "shear_modulus_gpa": 9.373, "failures": [], "structure_from_the_learned_potential": {"cubic_cell_side_angstrom": 14.254, "positions_angstrom": {"Sb": [[9.901, 9.919, 13.297], [9.119, 2.085, 12.125], [4.955, 5.445, 10.614], [9.784, 5.945, 13.004], [13.641, 0.562, 8.237], [2.443, 9.602, 12.059], [12.45, 4.44, 1.287], [4.299, 3.19, 3.869], [3.019, 2.719, 8.977], [0.055, 3.506, 11.611], [14.086, 2.317, 4.111], [0.059, 12.66, 2.654], [4.494, 0.981, 0.877], [7.18, 0.062, 4.03], [8.978, 8.054, 6.064], [11.67, 11.715, 6.137], [4.396, 11.611, 9.391], [9.945, 12.85, 10.133], [11.005, 3.653, 9.795], [2.195, 13.745, 11.146], [13.312, 8.866, 3.05], [4.641, 5.56, 6.921], [5.604, 7.061, 3.476], [7.301, 12.633, 0.145], [5.324, 9.784, 6.066], [7.608, 9.858, 9.48], [11.566, 5.781, 4.962], [10.152, 2.257, 4.525], [12.975, 7.839, 12.397], [6.245, 8.61, 14.064], [1.788, 12.107, 6.441], [5.506, 4.763, 0.231]], "Se": [[11.831, 10.205, 11.158], [9.318, 14.036, 1.277], [10.883, 8.064, 3.748], [0.729, 4.489, 0.527], [2.369, 4.85, 5.7], [7.497, 9.127, 4.254], [13.697, 5.474, 3.486], [1.519, 10.77, 3.568], [13.223, 11.537, 12.568], [14.108, 0.541, 10.81], [5.346, 3.148, 7.98], [13.719, 7.286, 6.925], [11.217, 6.51, 10.865], [2.539, 5.246, 9.527], [13.301, 8.579, 8.825], [3.363, 2.967, 13.366], [1.953, 2.668, 6.515], [3.699, 7.854, 5.169], [4.36, 9.268, 1.806], [9.821, 4.588, 3.387], [13.893, 13.967, 4.907], [1.087, 13.717, 13.6], [11.083, 1.103, 8.851], [6.678, 8.038, 7.648], [2.497, 13.946, 8.131], [2.886, 12.66, 0.464], [4.745, 2.956, 11.463], [11.527, 12.584, 13.924], [11.507, 7.866, 0.333], [6.666, 11.828, 8.021], [5.756, 12.925, 2.358], [5.128, 0.141, 5.68], [13.49, 4.071, 9.162], [6.861, 0.886, 12.885], [8.263, 11.598, 11.76], [4.192, 11.612, 13.05], [8.389, 8.032, 12.146], [0.826, 7.918, 10.251], [7.911, 4.462, 11.827], [3.724, 12.642, 4.756], [2.435, 8.123, 1.076], [5.297, 9.481, 10.7], [4.282, 6.567, 12.87], [8.064, 10.235, 1.17], [1.325, 11.349, 10.512], [9.801, 13.543, 6.386], [12.264, 2.874, 5.909], [8.503, 12.201, 4.86], [13.014, 12.241, 8.32], [0.623, 5.875, 12.859], [6.199, 14.141, 10.793], [12.029, 3.227, 12.801], [8.673, 2.753, 6.662], [12.141, 11.219, 2.613], [6.451, 5.06, 5.078], [9.608, 4.631, 7.682], [0.164, 9.107, 5.447], [12.553, 1.923, 2.055], [2.59, 1.574, 2.484], [7.375, 6.607, 1.09], [6.256, 2.564, 2.206], [0.942, 9.651, 14.224], [8.106, 0.524, 9.6], [3.131, 10.024, 7.755], [9.111, 2.03, 0.575], [10.22, 9.887, 7.522], [11.07, 14.118, 12.156], [3.765, 5.298, 2.21]]}}, "structure_relaxed_by_dft": {"cubic_cell_side_angstrom": 14.359, "positions_angstrom": {"Sb": [[9.96, 9.99, 13.349], [9.3, 2.177, 12.348], [4.977, 5.512, 10.774], [9.805, 5.994, 13.119], [13.923, 0.482, 8.225], [2.54, 9.755, 12.334], [12.59, 4.535, 1.269], [4.334, 3.214, 3.91], [3.002, 2.872, 9.091], [14.35, 3.412, 11.624], [14.234, 2.356, 4.116], [14.347, 12.75, 2.672], [4.578, 1.039, 0.874], [7.189, 14.357, 4.163], [9.03, 8.054, 5.986], [11.749, 11.745, 6.162], [4.44, 11.732, 9.448], [10.065, 13.026, 10.298], [11.012, 3.364, 9.71], [2.212, 13.866, 11.248], [13.492, 9.007, 3.147], [4.659, 5.657, 6.978], [5.629, 7.104, 3.516], [7.378, 12.744, 0.207], [5.404, 9.873, 6.069], [7.679, 9.952, 9.489], [11.653, 5.752, 4.929], [10.312, 2.196, 4.442], [12.933, 7.753, 12.222], [6.315, 8.691, 14.223], [1.768, 12.134, 6.431], [5.48, 4.802, 0.267]], "Se": [[12.012, 10.189, 11.236], [9.428, 14.06, 1.339], [11.028, 8.072, 3.735], [0.699, 5.273, 0.552], [2.379, 4.93, 5.764], [7.533, 9.172, 4.235], [13.857, 5.427, 3.547], [1.479, 10.878, 3.593], [13.353, 11.623, 12.624], [14.182, 0.514, 10.859], [5.358, 3.267, 8.11], [13.777, 7.284, 6.935], [11.2, 6.409, 10.88], [2.571, 5.416, 9.65], [13.112, 8.666, 8.728], [3.368, 3.045, 13.555], [1.984, 2.756, 6.61], [3.751, 7.958, 5.216], [4.462, 9.431, 1.855], [9.94, 4.547, 3.332], [13.897, 14.072, 4.897], [1.07, 13.83, 13.665], [11.183, 0.95, 8.758], [6.771, 8.136, 7.681], [2.319, 14.07, 8.183], [2.848, 12.806, 0.515], [4.762, 3.016, 11.638], [11.652, 12.597, 14.013], [11.864, 7.879, 0.2], [6.71, 11.934, 8.095], [5.811, 13.042, 2.412], [5.098, 0.104, 5.776], [13.528, 3.99, 9.21], [7.035, 0.916, 13.051], [8.389, 11.695, 11.936], [4.169, 11.742, 13.229], [8.446, 8.071, 12.237], [0.465, 8.149, 10.277], [7.956, 4.457, 12.052], [3.72, 12.754, 4.776], [2.522, 8.247, 1.168], [5.315, 9.636, 10.76], [4.276, 6.648, 13.033], [8.236, 10.314, 1.144], [1.439, 11.419, 10.626], [9.882, 13.554, 6.42], [12.36, 2.849, 5.89], [8.508, 12.223, 4.936], [13.155, 12.302, 8.322], [0.562, 5.978, 12.7], [6.311, 14.285, 10.952], [12.163, 3.276, 12.986], [8.746, 2.572, 6.541], [12.181, 11.292, 2.711], [6.49, 5.112, 5.154], [9.573, 4.417, 7.713], [0.193, 9.09, 5.547], [12.866, 1.991, 1.951], [2.664, 1.595, 2.505], [7.411, 6.66, 1.094], [6.304, 2.606, 2.245], [1.0, 9.756, 0.082], [8.216, 0.523, 9.728], [3.166, 10.155, 7.781], [9.176, 1.955, 0.705], [10.22, 9.895, 7.482], [11.149, 14.261, 12.365], [3.764, 5.333, 2.296]]}}, "run_times": ["melt and quench on a learned NEP in LAMMPS, and an anneal on PET-MAD-S 1.6, 6 runs (100 atoms): 782 to 1,170 s each on 4 vCPUs (AMD EPYC, Intel Xeon).", "r²SCAN+rVV10 relaxation in VASP, 6 runs (100 atoms): 600 to 2,196 s each on 16 vCPUs (AMD EPYC, Intel Xeon).", "r²SCAN response to a field in VASP, with no result, 2 runs: 106 to 113 s each on 16 vCPUs (AMD EPYC).", "r²SCAN+rVV10 elastic constants in VASP, 6 runs (100 atoms): 681 to 1,210 s each on 16 vCPUs (AMD EPYC, Intel Xeon).", "HSE06 levels in VASP, 4 runs (100 atoms): 150 to 297 s each on 16 vCPUs (AMD EPYC, Intel Xeon).", "r²SCAN optical spectrum in VASP, 4 runs (100 atoms): 413 to 516 s each on 16 vCPUs (Intel Xeon).", "r²SCAN response to a field in VASP, 2 runs (100 atoms): 1,570 to 2,006 s each on 16 vCPUs (Intel Xeon).", "r²SCAN+rVV10 force constants in VASP, 2 runs (100 atoms): 392 to 507 s each on 16 vCPUs (Intel Xeon)."]}